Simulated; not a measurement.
{"formula": "Pd2Cu5Zn", "space_group": "Pbam", "property": "Bader charges", "method": {"name": "r²SCAN, with Bader's analysis of the density", "program": "our DFT code", "known_error": "In our tests on over 100 crystals, our DFT code's and VASP's mean charges of an element differed by 0.01 e in the median, and by about 0.3 e at most, in perchlorates, where our DFT code's match a calculation with all the electrons."}, "notes": ["A Bader charge is not an oxidation state: in a salt it's usually smaller, and in an alloy it also counts how the atoms share the space.", "Our own script averages the atoms' charges, and gives any maximum of the density on a bond between two like atoms of a non-metal or metalloid to those atoms.", "Electrons between the atoms, as in an electride, count as an atom's unless the density has a maximum there."], "structure": {"cell": {"a": 5.248, "b": 10.49, "c": 3.656}, "sites": [["Pd", "4g", 0.2402, 0.3773, 0], ["Cu", "2b", 0, 0, 0.5], ["Cu", "4g", 0.2379, 0.1285, 0], ["Cu", "4h", 0.0107, 0.7515, 0.5], ["Zn", "2d", 0, 0.5, 0.5]], "relaxed_in": "r²SCAN", "starting_structure": "a calculated one from the Alexandria database"}, "values": {"mean_charges_e": {"Pd": -0.44, "Cu": 0.1, "Zn": 0.4}, "mean_basin_volumes_Å3": {"Pd": 15.9, "Cu": 11.5, "Zn": 11.2}}, "ground_state": {"method": "r²SCAN", "program": "our DFT code", "energy_above_hull_meV_per_atom": 16, "magnetic_order": "none"}, "run_times": {"this_property": ["Our DFT code, r²SCAN single point with Bader charges (16 atoms, 420 k-points): 22 s on 16 vCPUs (AMD EPYC)."]}}